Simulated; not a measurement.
{"formula": "SrRh", "space_group": "Cmcm", "property": "electric field gradients and quadrupole couplings", "method": {"name": "r²SCAN", "program": "dft", "known_error": "In our tests on 74 crystals, 83 quadrupole couplings of various elements lay typically 10% from the measured ones, and within 25% four times in five, though small ones can be far off."}, "notes": ["The gradients are for atoms at rest. Vzz is the tensor's principal value of largest size. A coupling is the size of eQVzz/h, for the isotope's tabulated quadrupole moment Q (Stone, IAEA, INDC(NDS)-0833, 2021)."], "caution": "Some of these results are doubtful; see the notes after them.", "structure": {"cell": {"a": 4.724, "b": 10.334, "c": 4.522}, "sites": [["Sr", "4c", 0, 0.1454, 0.25], ["Rh", "4c", 0, 0.4604, 0.25]], "relaxed_in": "r²SCAN", "starting_structure": "a calculated one from the Alexandria database"}, "values": {"sites": {"Sr": {"Vzz_1e21_V_per_m2": 2.91, "asymmetry": 0.32, "Vzz_axis": "along c", "isotope": "87Sr", "quadrupole_coupling_size_MHz": 21.5, "highest_NQR_line_MHz": 3.55}, "Rh": {"Vzz_1e21_V_per_m2": 7.72, "asymmetry": 0.35}}}, "ground_state": {"method": "r²SCAN", "program": "dft", "energy_above_hull_meV_per_atom": 3, "magnetic_order": "none"}, "notes_on_the_results": {"notes": ["At Rh, a coarser mesh of k-points may change the gradient by up to a quarter, or by 0.04 × 10²¹ V/m² where it is small."]}, "run_times": {"this_property": ["r²SCAN single point with electric field gradients, 2 runs (4 atoms): 13 s (3,456 k-points) and 16 s (9,216 k-points) on 16 vCPUs (Intel Xeon)."]}}